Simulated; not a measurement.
{"formula": "Sc6Ni2Cu", "space_group": "Immm", "property": "orbital make-up of the electronic states", "method": {"name": "r²SCAN, with Löwdin's projections of the states", "program": "our DFT code", "known_error": "In our tests on 61 crystals, our DFT code and VASP agreed within 0.05 eV on a centre and 1 point on a share nine times in ten, but another choice of orbitals often changes a share by 10 to 60% of itself, and typically moves a centre by 0.1 eV, or by 0.3 for an early metal's d and 0.7 for a metal's p."}, "notes": ["Our DFT code projects the states on free atoms' orbitals, made orthogonal by Löwdin's method, and our own script averages over energy, so counts and shares are approximate.", "A shell's centre is the mean energy of the middle 80% of its filled states, over all its element's atoms, and its marks are the means around their 10% and 90% points. Its count includes its share of the bonds, so a formally empty shell has one too.", "Energies are from the Fermi level, and states are counted down to −12 eV, or −17 for Sc 3d. A shell may have gaps between its marks, so its centre is a mean and needn't be a level. Weight in a distant band can pull a mark far out, and the centre too.", "Densities of states are of both spins, and are converged to about 5%, except beside narrow peaks and in dips. Those at the Fermi level are averaged over about 0.1 eV, so beside a steep edge they take in its tail.", "The rest of the states lies in shells that aren't named, such as most elements' outer s, or in no orbital, as between the atoms. Most metals' empty p shells aren't projected on, so their neighbours' counts and shares take in part of that weight.", "The d shell of Sc is wide enough to take in part of the neighbours' states, so its weight in the filled states and at the Fermi level can be too high."], "values": {"filled_shells": {"Sc 3d": {"electrons_per_atom": 1.9, "centre_eV": -1.38, "lower_mark_eV": -3.3, "upper_mark_eV": -0.2}, "Ni 3d": {"electrons_per_atom": 8.9, "centre_eV": -2.32, "lower_mark_eV": -3.1, "upper_mark_eV": -1.4}, "Cu 3d": {"electrons_per_atom": 9.7, "centre_eV": -3.14, "lower_mark_eV": -3.5, "upper_mark_eV": -2.6}}, "states_at_the_fermi_level_per_eV_per_atom": 1.11, "mean_states_per_eV_per_atom_in_ranges_from_the_fermi_level": {"−1.5 to 0 eV": 0.81, "−0.3 to 0 eV": 1.1, "0 to 0.3 eV": 0.96, "0 to 1.5 eV": 1.22}, "shares_at_the_fermi_level_percent": {"Sc 3d": 69, "Ni 3d": 6, "Cu 3d": 2, "the rest": 23}, "states_at_the_fermi_level_per_eV_per_atom_of_its_element": {"Sc 3d": 1.15, "Ni 3d": 0.31, "Cu 3d": 0.17}}, "structure": {"cell": {"a": 8.714, "b": 8.75, "c": 9.032}, "sites": [["Sc", "8l", 0, 0.2029, 0.1721], ["Sc", "8m", 0.3063, 0, 0.2421], ["Sc", "8n", 0.3201, 0.2757, 0], ["Ni", "4e", 0.1511, 0, 0], ["Ni", "4i", 0, 0, 0.3741], ["Cu", "2b", 0, 0.5, 0.5], ["Cu", "2d", 0.5, 0, 0.5]], "relaxed_in": "r²SCAN", "starting_structure": "a calculated one from the Alexandria database"}, "ground_state": {"method": "r²SCAN", "program": "our DFT code", "energy_above_hull_meV_per_atom": 29, "magnetic_order": "none"}, "notes_on_the_results": {"notes": ["Within 1.5 eV of the Fermi level the density of states, per eV and atom and averaged over about 0.1 eV, is highest (1.80) at +1.10 eV. Within 1.5 eV of the Fermi level it is lowest (0.49) at −1.05 eV."]}, "run_times": {"this_property": ["Our DFT code, r²SCAN single point with density of states (18 atoms, 6×6×6 k-mesh, 11×11×11 k-mesh for the density of states): 1.8 min on 16 vCPUs (Intel Xeon)."]}}